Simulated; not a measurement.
{"property": "core-level binding energies and their shifts (XPS)", "surface": "amorphous InGaZnO₄ with 6.9 OH per nm²", "species": "What this step leaves on the surface.", "step": "Co-reactant's ligand exchange, on amorphous InGaZnO₄ with 6.9 OH per nm²: first AlMe₃ monomer binds at O–H and loses Me as CH₄; and in this step H₂O replaces the grafted group's Me with OH, releasing CH₄", "equation": "O–AlMe₂* + H₂O → O–AlMe(OH)* + CH₄", "notation": "A star marks what is bound to the surface. The atoms before a grafted atom count the surface's hydrogens that its ligands have taken, and it may be bonded to more. Me is methyl.", "molecules": ["AlMe₃, trimethylaluminium (TMA)", "H₂O, water", "CH₄, methane"], "structure_from": "r²SCAN+rVV10 in our DFT code relaxed it, after a search with a learned potential. In that functional the step's energy is -1.79 eV, where a negative one is downhill. That doesn't show that the step occurs, and the product may have lower forms.", "series": ["Core levels after a step on several surfaces: first AlMe₃ monomer binds at X–H and loses Me as CH₄; and in this step H₂O replaces the grafted group's Me with OH, releasing CH₄, changing the surface", "Core levels after a step on amorphous InGaZnO₄ with 6.9 OH per nm²: first MMe₃ binds at O–H and loses Me as CH₄; and in this step H₂O replaces the grafted group's Me with OH, releasing CH₄, changing the central atom M", "Core levels after a step on amorphous InGaZnO₄ with 6.9 OH per nm²: first AlL₃ binds at O–H and loses L as HL; and in this step H₂O replaces the grafted group's L with OH, releasing HL, changing the ligand L", "Core levels after a step on amorphous InGaZnO₄ with 6.9 OH per nm²: first a precursor of Al binds at O–H and loses Me as CH₄; and in this step H₂O replaces the grafted group's Me with OH, releasing CH₄, changing the rest of the precursor"], "slab": "The slab was cut from a glass that the learned potential PET-MAD-S 1.6 quenched from the melt, and that r²SCAN+rVV10 relaxed to zero stress. Its lower part is held, and carries three split water molecules. That potential placed the water, and annealed the slab, and r²SCAN+rVV10 then chose among several forms. Here its cell has 56 O, 12 Zn, 12 In, 12 Ga, 17 H, Al and C in all, on 1.16 nm², which makes 0.86 of the added species per nm². This is one patch of 1.2 nm² of one glass, whose sites differ from each other and from other patches'. The clean face is metastable, as a rearranged form of a slab of 105 atoms lies about 0.4 eV lower in r²SCAN+rVV10.", "definition": "A binding energy is the energy that takes one electron out of that atom's core shell, with the other electrons relaxed and the nuclei held, as in the main line of an X-ray photoelectron spectrum (XPS). It counts from the clean face's vacuum level, with the substrate's own lines held where they are on the clean face, as spectra are aligned in practice. A measured spectrum counts from the sample's Fermi level, and so lies several eV lower, so it's the distances between the lines here, the substrate's included, that compare with one. A shift is this line less the other, so that a positive one is a higher binding energy. Its initial-state part is the change in the depth of the shell's Kohn–Sham level without a hole, and its final-state part is the rest, which is negative where the hole is better screened. Satellites, multiplets and vibrations are left out.", "method": "Plane-wave PAW DFT in VASP 6.6.1, in r²SCAN, HSE06 and PBEsol, all on that one structure, with a cutoff of 450 eV, real-space projectors, Gaussian smearing of 0.05 eV, the Γ point, and the Coulomb kernel cut off across the vacuum. The PAW files are O, Zn, In_d, Ga_d, H, Al_GW and C. Each energy is the difference of two self-consistent total energies, with and without the hole (ΔSCF). The hole is spherical and has no spin, and the rest of the core is frozen. The runs have no spin. The electron leaves the slab. Our own classical correction turns the thin slab, with a hole in every cell, into a thick solid with one hole. It treats the hole as a charge in a layered dielectric (after Komsa and Pasquarello, Phys. Rev. Lett. 110, 095505, 2013), whose permittivity is the slab's own answer to a field in r²SCAN. With a hole the bands' fillings are held, with few or no empty bands, so VASP's warnings of too few bands and of their order are expected. The energy is minimised until a step gains under 3 meV, or for at most 16 steps (twice, if those still gain over 30), in PBEsol from the ground state's orbitals, and then in each other functional from the last one's. That aims at the state which grows out of the ground state, though where the hole pulls an empty level down, electrons can drift into it. Charges are Bader's, from critic2, and count the hole's own. They're only a rough guide to a shift, since a hole makes its atom's basin swell, and the border between two atoms of one element moves easily. So a species' gain of Bader electrons overstates what the hole draws from the slab, most of all where its atom is bonded to the surface. A bond here is a distance within about 0.4 Å of the sum of two covalent radii. For H that is 0.3 Å, so a line's fragment may be named without an H that bridges to the surface.", "scale": "The calculation gives only differences, so each functional is made to match one measured line of each element, which no shift depends on: Al 2p3/2 at 72.7 eV from the Fermi level in aluminium (as given by Preobrajenski et al., 2021), with HSE06 made to match r²SCAN on AlCl3 gas instead; O 1s at 539.9 eV in H2O gas (as given by Ozaki et al., 2016); C 1s at 290.84 eV in CH4 gas (as given by Wang and Chong, 2025); Zn 2p3/2 at 1021.8 eV from the Fermi level in zinc (as given by the X-Ray Data Booklet), with HSE06 made to match r²SCAN on ZnMe2 gas instead; Ga 2p3/2 at 1116.4 eV from the Fermi level in gallium (as given by the X-Ray Data Booklet), with HSE06 made to match r²SCAN on GaMe3 gas instead; In 3d5/2 at 443.9 eV from the Fermi level in indium (as given by the X-Ray Data Booklet), with HSE06 made to match r²SCAN on InMe3 gas instead. ", "known_errors": "Our lab check was on OH, water and small molecules on oxides, half of them on TiO₂. r²SCAN missed 14 measured shifts between two lines of one element in one sample by 0.30 eV on average, or 11% of their mean size (HSE06 by 0.31 eV and PBEsol by 0.29 eV), and by 1.1 at most, and had the right sign in 14 of the 14 of 0.2 eV or more. It missed 4 distances between lines of unlike elements by 0.34 eV on average, or 0.16% (HSE06 by 0.26 eV and PBEsol by 0.53 eV), and by 0.5 at most. That met our own marks. It had no case like this one, with such a species on this sort of substrate, so these values' errors may be larger. The scale of Al, Zn, Ga and In is set in a metallic crystal, and carries over to other materials less well. On such scales r²SCAN's binding energies of gases were off from measurements by -0.1 to +0.1 eV for Sn, -1.2 to -0.3 eV for Ti, -1.1 to -0.3 eV for Cr, +0.3 to +0.4 eV for Fe and +0.2 to +0.9 eV for Co (at most 0.3%), and no other element was tested. A distance between such a line and another element's has that error too, and shifts between like compounds should be surer. On the molecules by which we chose the PAW files, r²SCAN's shifts differed on average from those of all-electron PySCF, whose whole core relaxes, by 0.15 eV for Al (6%; 6 molecules; 0.09 eV in the final-state part alone), 0.03 eV for O (2%; 8 molecules; 0.05 eV in the final-state part alone), 0.05 eV for C (1%; 10 molecules; 0.03 eV in the final-state part alone), 0.14 eV for Zn (6%; 3 molecules; 0.29 eV in the final-state part alone), 0.04 eV for Ga (2%; 4 molecules; 0.29 eV in the final-state part alone) and 0.04 eV for In (2%; 3 molecules; 0.08 eV in the final-state part alone). In tests on a few insulators and semiconductors, a line moved by 0.03 eV on average and 0.16 at most with the holes twice as far apart, at the same coverage (21 holes, in PBEsol); by 0.03 eV on average and 0.10 at most with a thicker slab (9 holes, in PBEsol); by 0.01 eV on average and 0.08 at most with a finer k-mesh (15 holes, in PBEsol); by 0.03 eV on average and 0.13 at most with a cutoff of 600 eV and exact projectors (9 holes, in r²SCAN). Between our thin slabs of one compound, the distance of the substrate's own lines from each other varies by up to about 0.4 eV (0.7 in SrTiO₃). No shift of a surface species from a free molecule was checked against measurements, and such a one also has the error of the face's vacuum level. The lines are for this coverage, and include the field of the species in the other cells. In three PBEsol tests outside metals, a quarter of the coverage moved a line by 0.14 to 0.37 eV, or 14 to 27% of the species' change to the vacuum level. A line also depends on its structure: bonds 0.02 Å shorter moved one molecule's Hf 4f by 0.22 eV.", "doubts_on_the_structure": ["Each line's atom is described by its bonds in the structure that was used."], "substrate": {"about": "Its own lines are of a hole on one atom near the clean slab's middle, which is only 5 Å under its outermost atoms, moved by their initial-state shifts to the mean of that element's atoms there.", "binding_energy_eV": {"In 3d5/2": {"r²SCAN": 448.97, "HSE06": 449.05, "PBEsol": 448.82}, "Ga 2p3/2": {"r²SCAN": 1121.72, "HSE06": 1121.84, "PBEsol": 1121.49}, "Zn 2p3/2": {"r²SCAN": 1025.85, "HSE06": 1025.97, "PBEsol": 1025.75}, "O 1s": {"r²SCAN": 534.55, "HSE06": 534.54, "PBEsol": 534.64}}, "standard_deviation_of_those_atoms'_levels_in_r²SCAN_eV": {"In": 0.35, "Ga": 0.36, "Zn": 0.21, "O": 0.43}, "electronic_permittivity_in_the_slab's_middle_in_r²SCAN": 4.0, "change_of_the_vacuum_level_from_the_clean_face's_in_r²SCAN_eV": 0.46}, "lines": [{"line": "Al 2p3/2", "atom": "Al1", "which_is": "Al in CH4AlO, bonded to O and C, and to 2 O of the surface", "atoms_like_it_with_itself": 1, "bond_lengths_ang": {"O": [1.74], "C": [1.95], "surface O": [1.81, 1.83]}, "height_over_the_clean_face's_outermost_heavy_atom_ang": 0.3, "binding_energy_eV": {"r²SCAN": 77.91, "HSE06": 77.87, "PBEsol": 77.77}, "shifts": [{"from": "free AlMe3's Al bonded to 3 C", "eV": {"r²SCAN": -1.43, "HSE06": -1.43, "PBEsol": -1.55}, "initial-state_part_in_r²SCAN_eV": -0.5, "final-state_part_in_r²SCAN_eV": -0.93}], "in_r²SCAN": {"bader_charge_without_and_with_the_hole_e": [2.42, 2.75], "species'_gain_of_bader_electrons_with_the_hole": 0.27, "correction_for_the_hole's_images_already_included_eV": 2.94}}, {"line": "O 1s", "atom": "O2", "which_is": "O in CH4AlO, bonded to H and Al", "atoms_like_it_with_itself": 1, "bond_lengths_ang": {"H": [0.96], "Al": [1.74]}, "hydrogen_bonds": ["accepted from O, 1.76 Å from the H"], "height_over_the_clean_face's_outermost_heavy_atom_ang": -0.1, "binding_energy_eV": {"r²SCAN": 535.64, "HSE06": 535.61, "PBEsol": 535.63}, "shifts": [{"from": "the substrate's own line", "eV": {"r²SCAN": 1.1, "HSE06": 1.08, "PBEsol": 0.98}, "initial-state_part_in_r²SCAN_eV": -0.74, "final-state_part_in_r²SCAN_eV": 1.84}, {"from": "free H2O's O bonded to 2 H", "eV": {"r²SCAN": -4.26, "HSE06": -4.29, "PBEsol": -4.27}, "initial-state_part_in_r²SCAN_eV": -1.58, "final-state_part_in_r²SCAN_eV": -2.68}], "in_r²SCAN": {"bader_charge_without_and_with_the_hole_e": [-1.43, -0.84], "species'_gain_of_bader_electrons_with_the_hole": 0.15, "correction_for_the_hole's_images_already_included_eV": 2.85}}, {"line": "C 1s", "atom": "C3", "which_is": "C in CH4AlO, bonded to 3 H and Al", "atoms_like_it_with_itself": 1, "bond_lengths_ang": {"H": [1.09, 1.09, 1.09], "Al": [1.95]}, "height_over_the_clean_face's_outermost_heavy_atom_ang": 1.9, "binding_energy_eV": {"r²SCAN": 287.8, "HSE06": 287.86, "PBEsol": 287.9}, "shifts": [{"from": "free AlMe3's C bonded to 3 H and Al", "eV": {"r²SCAN": -1.65, "HSE06": -1.62, "PBEsol": -1.64}, "initial-state_part_in_r²SCAN_eV": -0.82, "final-state_part_in_r²SCAN_eV": -0.83}], "in_r²SCAN": {"bader_charge_without_and_with_the_hole_e": [-0.74, -1.36], "species'_gain_of_bader_electrons_with_the_hole": 0.11, "correction_for_the_hole's_images_already_included_eV": 3.2}}, {"line": "O 1s", "atom": "O4", "which_is": "surface O bonded to H and In, and to Al of the species", "atoms_like_it_with_itself": 1, "bond_lengths_ang": {"H": [0.96], "In": [2.18], "species Al": [1.83]}, "height_over_the_clean_face's_outermost_heavy_atom_ang": 0.3, "binding_energy_eV": {"r²SCAN": 536.99, "HSE06": 536.97, "PBEsol": 536.95}, "shifts": [{"from": "the substrate's own line", "eV": {"r²SCAN": 2.45, "HSE06": 2.43, "PBEsol": 2.31}, "initial-state_part_in_r²SCAN_eV": 0.64, "final-state_part_in_r²SCAN_eV": 1.81}], "in_r²SCAN": {"bader_charge_without_and_with_the_hole_e": [-1.4, -0.82], "correction_for_the_hole's_images_already_included_eV": 2.92}}, {"line": "Zn 2p3/2", "atom": "Zn5", "which_is": "surface Zn bonded to 4 O", "atoms_like_it_with_itself": 1, "bond_lengths_ang": {"O": [1.88, 1.94, 2.01, 2.04]}, "height_over_the_clean_face's_outermost_heavy_atom_ang": -2.5, "binding_energy_eV": {"r²SCAN": 1025.97, "HSE06": 1026.11, "PBEsol": 1025.9}, "shifts": [{"from": "the substrate's own line", "eV": {"r²SCAN": 0.13, "HSE06": 0.14, "PBEsol": 0.15}, "initial-state_part_in_r²SCAN_eV": -0.08, "final-state_part_in_r²SCAN_eV": 0.21}], "in_r²SCAN": {"bader_charge_without_and_with_the_hole_e": [1.31, 1.91], "correction_for_the_hole's_images_already_included_eV": 2.56}}, {"line": "O 1s", "atom": "O6", "which_is": "surface O bonded to Ga and In, and to Al of the species", "atoms_like_it_with_itself": 1, "bond_lengths_ang": {"Ga": [1.82], "In": [2.12], "species Al": [1.81]}, "height_over_the_clean_face's_outermost_heavy_atom_ang": -1.2, "binding_energy_eV": {"r²SCAN": 535.38, "HSE06": 535.39, "PBEsol": 535.44}, "shifts": [{"from": "the substrate's own line", "eV": {"r²SCAN": 0.83, "HSE06": 0.85, "PBEsol": 0.8}, "initial-state_part_in_r²SCAN_eV": 0.1, "final-state_part_in_r²SCAN_eV": 0.73}], "in_r²SCAN": {"bader_charge_without_and_with_the_hole_e": [-1.4, -0.83], "correction_for_the_hole's_images_already_included_eV": 2.7}}], "agreement_of_the_functionals": {"shifts_whose_sign_they_agree_on": 7, "shifts_whose_sign_they_disagree_on": 0, "their_mean_span": "0.07 eV, or 4% of the shifts' mean size"}, "clean_face's_top_atoms'_binding_energies_in_r²SCAN_eV": ["O bonded to H, Ga and In, 2.7 Å deep: 535.99", "O bonded to H, Ga and In, 0.3 Å deep: 537.20", "Zn bonded to 4 O, 1.8 Å deep: 1026.25", "O bonded to H and Ga, 0.0 Å deep: 536.09", "O bonded to H and Ga, 0.4 Å deep: 536.46", "O bonded to H and 2 Zn, 1.8 Å deep: 536.45", "O bonded to H, In and Zn, 0.5 Å deep: 535.83"], "structure": {"about": "In Å, with z along the outward normal. The atoms with lines are numbered, and the rest of the species and the slab's nearest atoms follow.", "cell_ang": [[10.829, 0.0, 0.0], [0.318, 10.751, 0.0], [0.0, 0.0, 25.0]], "atoms": ["Al1 0.00 0.00 0.00", "O2 1.16 -1.24 -0.40", "C3 0.33 1.12 1.56", "O4 -1.66 -0.77 0.02", "Zn5 -2.81 -3.15 -2.83", "O6 -0.46 0.88 -1.51", "H -0.41 1.92 1.67", "H 0.31 0.54 2.49", "H 1.31 1.58 1.49", "H 1.87 -1.03 -1.01", "H -2.15 -1.09 0.78", "H 0.87 -2.95 -0.68", "Ga 0.46 0.80 -3.08", "O -2.88 -1.28 -2.94", "O -1.71 -4.57 -2.08", "O -4.72 -3.73 -2.99", "O -1.65 -3.12 -4.51", "In -2.48 0.27 -1.71", "O 2.29 0.42 -2.86", "H -1.06 -4.33 -1.39", "O 3.05 -2.52 -2.74", "H 2.19 3.53 -0.01", "O 0.85 -3.88 -1.02", "O 2.87 2.95 -0.35", "Zn -0.53 -4.69 -3.65", "H -2.78 -6.03 -2.51", "O -0.04 2.10 -4.24", "O 0.11 -0.83 -3.95", "Ga -5.19 -3.96 -4.75", "Ga -1.35 -1.33 -5.01", "O -3.62 1.69 -0.68", "In 2.21 -1.29 -4.22", "Ga 2.20 -4.07 -2.19", "Zn -5.31 -4.83 -1.48"]}, "run_times": ["the ground state of a slab in VASP, in PBEsol and then r²SCAN and then HSE06, with its answer to a field (111 atoms): 1,463 s on 16 vCPUs (AMD EPYC).", "a core hole of a slab in VASP, in PBEsol and then r²SCAN and then HSE06, 6 runs (111 atoms): 951 to 1,333 s each on 16 vCPUs (AMD EPYC, Intel Xeon)."]}